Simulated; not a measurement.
{"formula": "Ca3ScRhO6", "space_group": "R-3c", "property": "lattice thermal conductivity", "of": {"temperature_K": 600}, "method": {"name": "the phonons' Boltzmann equation with three-phonon, four-phonon and isotope scattering, and wave-like tunnelling between branches, on forces from r²SCAN", "program": "The DFT code, phono3py 4.13 and FourPhonon 1.3, with our own scripts for the force constants", "known_error": "In our test of r²SCAN near 300 K on 7 crystals with such strongly damped phonons, it was typically a factor of 1.4 from the measured value, and mostly too low."}, "notes": ["The crystal is taken as perfectly ordered, and any mixing of its elements on one kind of site, as in a solid solution, would usually lower the conductivity, and greatly if their masses differ widely.", "The conductivity is a mean over directions, for the perfect lattice as it is at 0 K, whether or not that survives to this temperature.", "The force constants were fitted to the forces in 64 randomly displaced supercells, with Born charges found by perturbation theory with r²SCAN.", "The strongest bonds set the cubic forces' share, which says little of a loosely held atom.", "The carriers' medians are weighted by the heat that each mode carries, and that of the free path needn't be the product of the other two. These medians follow whichever modes still carry the heat, so more scattering can raise them.", "Branches are counted from the lowest at each wavevector.", "The phonons' mesh has 375 wavevectors, and a listed mode's share of the heat is that of all its equivalent wavevectors together. The modes nearest Γ also stand for the longer waves that the mesh misses, so their shares, and those of the lowest frequencies, depend on the mesh. The four-phonon rates are sampled at random, so the lifetime and share of a mode that is scattered mostly that way can be far off.", "Tunnelling between branches is in the conductivity, and is left out of the shares of the heat and of the medians.", "Wavevectors q are in the reciprocal axes of the conventional cell.", "The remaining notes are on the crystal's structure and ground state.", "In our tests on compounds of Rh, Ir, Pd, Pt or Au with oxygen or a halogen, the gap in r²SCAN was typically 30 to 50% narrower than HSE06's, which may itself be too wide."], "caution": "Some of these results are doubtful; see the notes after them.", "values": {"conductivity_W_per_m_K": 2.7, "conductivity_by_axis_W_per_m_K": {"a": 2.1, "b": 2.1, "c": 4.1}, "isotopically_pure_conductivity_W_per_m_K": 2.7, "conductivity_in_100_nm_grains_W_per_m_K": 2.5, "conductivity_by_axis_within_one_100_nm_grain_W_per_m_K": {"a": 1.9, "b": 1.9, "c": 3.7}, "frequency_below_which_heat_is_carried_in_100_nm_grains_cm-1": {"50%": 105, "90%": 318}, "percent_of_heat_by_the_lowest_three_branches_in_100_nm_grains": 58, "lattice_thermal_diffusivity_mm2_per_s": 0.85, "isochoric_heat_capacity_MJ_per_m3_K": 3.22, "heat_carriers": {"median_free_path_nm": 5.6, "median_speed_km_per_s": 3.6, "median_lifetime_ps": 1.4, "percent_of_heat_capacity_that_carries_half_the_heat": 1.3}, "frequency_below_which_heat_is_carried_cm-1": {"50%": 98, "90%": 309}, "percent_of_heat_by_frequency_cm-1": {"0 to 50": 19, "50 to 100": 31, "100 to 150": 22, "150 to 200": 5, "200 to 250": 5, "250 to 300": 5, "300 to 350": 5, "350 to 400": 1, "400 to 450": 2, "over 450": 5}, "percent_of_heat_by_branch": {"1": 17, "2": 21, "3": 24, "4": 7, "5": 3, "6": 1, "7 to 66": 27}, "modes_that_carry_the_most_heat": [{"branch": 3, "at": "q = (0, 0, 1/5)", "equivalent_wavevectors": 2, "frequency_cm-1": 49, "speed_km_per_s": 7.9, "lifetime_ps": 12, "percent_of_heat": 4.8}, {"branch": 3, "at": "q = (1/5, 0, 0)", "equivalent_wavevectors": 6, "frequency_cm-1": 56, "speed_km_per_s": 6.5, "lifetime_ps": 3.5, "percent_of_heat": 4.0}, {"branch": 3, "at": "q = (0, 1/5, 1/5)", "equivalent_wavevectors": 6, "frequency_cm-1": 69, "speed_km_per_s": 6.6, "lifetime_ps": 3.1, "percent_of_heat": 2.9}, {"branch": 2, "at": "q = (1/5, 0, 0)", "equivalent_wavevectors": 6, "frequency_cm-1": 32, "speed_km_per_s": 3.8, "lifetime_ps": 6.3, "percent_of_heat": 2.5}, {"branch": 3, "at": "q = (1/5, 0, 1/5)", "equivalent_wavevectors": 6, "frequency_cm-1": 74, "speed_km_per_s": 6.7, "lifetime_ps": 2.5, "percent_of_heat": 2.4}, {"branch": 1, "at": "q = (1/5, 0, 0)", "equivalent_wavevectors": 6, "frequency_cm-1": 30, "speed_km_per_s": 3.7, "lifetime_ps": 6.1, "percent_of_heat": 2.2}, {"branch": 2, "at": "q = (1/5, 0, 1/5)", "equivalent_wavevectors": 6, "frequency_cm-1": 43, "speed_km_per_s": 4.2, "lifetime_ps": 5.2, "percent_of_heat": 1.9}, {"branch": 2, "at": "q = (0, 1/5, 1/5)", "equivalent_wavevectors": 6, "frequency_cm-1": 44, "speed_km_per_s": 4.3, "lifetime_ps": 4.7, "percent_of_heat": 1.9}], "heat_capacity_weighted_anharmonic_linewidth_percent_of_frequency": 5.3, "cubic_forces_at_classical_thermal_displacements_percent_of_harmonic": 20, "four_phonon_percent_of_heat_carrying_phonons_scattering": 18, "tunnelling_percent_of_conductivity": 33}, "structure": {"cell": {"a": 9.237, "c": 10.813}, "sites": [["Ca", "18e", 0.3682, 0, 0.25], ["Sc", "6a", 0, 0, 0.25], ["Rh", "6b", 0, 0, 0], ["O", "36f", 0.0227, 0.1821, 0.382]], "relaxed_in": "r²SCAN", "starting_structure": "a guess, made by putting other elements into another crystal's structure, and relaxing or resizing it with learned potentials"}, "ground_state": {"method": "r²SCAN", "program": "dft", "energy_above_hull_meV_per_atom": 0, "magnetic_order": "none"}, "notes_on_the_results": {"notes": ["The conductivity would be 18% higher without four-phonon scattering, and unchanged in the relaxation-time approximation.", "Our own correction for the longest sound waves, which phono3py's mesh samples poorly, gives 7% of the conductivity.", "The grains' walls are taken to scatter every phonon. The conductivity in grains includes 0.89 W/(m K) of tunnelling, which was calculated again with the walls' scattering added to the modes' widths. The values by axis within one grain include tunnelling.", "Tunnelling isn't calculated again for the mean values without four-phonon scattering and with one isotope of each element, but is held at 0.89 W/(m K).", "By the fitted force constants, the lowest optical mode at Γ is 146 cm⁻¹, moving the atoms mostly perpendicular to c, with 57% of its kinetic energy on Ca, 21% on Sc and 21% on O; and the lowest mode of the waves that double the cell, at q = (1/2, 0, 1/2), is 84 cm⁻¹, moving the atoms mostly perpendicular to c, with 31% of its kinetic energy on O, 27% on Ca, 27% on Rh and 14% on Sc. A mode can be low because its atoms are heavy, so these shares needn't show which atom is held most loosely.", "At 600 K its phonons are strongly damped. Heat then also shifts their frequencies, which is left out, and can change the value by a third or more.", "A separate calculation of its harmonic spectrum, by frozen waves, found no imaginary mode at its own wavevectors."]}, "run_times": {"this_property": ["Drawing of randomly displaced supercells: 2 s on 4 vCPUs (AMD EPYC).", "r²SCAN single point, 62 runs: from 10 s (88 atoms, 4 k-points) to 38 s (110 atoms, 4 k-points) on 16 vCPUs, summing to 17 min.", "r²SCAN single point, 6 runs (66 atoms, 4 k-points): 17 to 20 s each on 4 vCPUs (AMD EPYC), summing to 1.8 min.", "r²SCAN DFPT permittivity and Born charges with their ground state (22 atoms, 54 k-points, further k-points of its own for the field's response): 17 s on 16 vCPUs (AMD EPYC).", "phono3py and FourPhonon, phonon Boltzmann transport with three-phonon scattering and randomly sampled four-phonon processes, after a fit of force constants to given forces (22 atoms, 375 three-phonon q-points): 7.6 min on 16 vCPUs (AMD EPYC).", "Together these used 6.8 vCPU-hours."]}}